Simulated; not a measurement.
{"formula": "Cu(AsF6)2", "space_group": "P-1", "property": "altermagnetism and spin splitting", "method": {"name": "r²SCAN+U+rVV10 (U = 3 eV on Cu)", "program": "dft", "known_error": "Its classing of a given order agreed with a second analysis for all 137 antiferromagnets in our tests, so it is as sure as the calculated order and structure."}, "notes": ["These values belong to the calculated collinear order, which may well not be the real one, and another order would have others.", "The remaining notes are on the crystal's structure and ground state.", "In our tests on five chlorides and bromides, the gap in r²SCAN with a U was up to 1.5 eV too narrow. We have tested no fluoride, whose gap may be several eV too narrow.", "r²SCAN+U+rVV10 can choose the wrong magnetic order, or give one to a crystal that really has none."], "caution": "The crystal's structure or ground state is in some doubt; see the notes after the results.", "values": {"is_altermagnet": false, "largest_spin_moment_within_a_sphere_μB": 0.83}, "structure": {"cell": {"a": 4.791, "b": 5.089, "c": 8.314, "alpha": 74.7, "beta": 89.18, "gamma": 64.36}, "sites": [["Cu", "1a", 0, 0, 0], ["As", "2i", 0.2341, 0.5079, 0.7373], ["F", "2i", 0.1572, 0.2773, 0.2796], ["F", "2i", 0.1998, 0.2576, 0.9379], ["F", "2i", 0.207, 0.265, 0.6401], ["F", "2i", 0.2775, 0.7198, 0.8699], ["F", "2i", 0.2942, 0.7353, 0.5674], ["F", "2i", 0.3632, 0.7236, 0.2072]], "relaxed_in": "r²SCAN+U+rVV10 (U = 3 eV on Cu)", "starting_structure": "a guess, made by putting other elements into another crystal's structure, and relaxing or resizing it with learned potentials"}, "ground_state": {"method": "r²SCAN+U+rVV10", "program": "dft", "energy_above_hull_meV_per_atom": 0, "magnetic_order": "antiferromagnetic", "kind_of_order_is_decided_in_this_method": false}, "notes_on_the_results": {"notes": ["In the calculated order, spins are parallel out to 4.79 Å, and opposed in all of the Cu–Cu pairs at 5.09 Å and in all at 5.27 Å. The real crystal's pattern can be another.", "It isn't an altermagnet, since a translation takes one spin's atoms to the other's, which makes the two spins' bands the same at every k-point. None of the orders that were searched is one.", "The remaining notes are on the crystal's structure and ground state.", "The magnetic order is undecided, since the lowest states are too close to rank with confidence.", "The gap depends on the order: in r²SCAN+U+rVV10 and on the same k-points, another state, with a net moment of 1.0 μB per formula unit, has a gap that is 0.16 eV narrower."]}}